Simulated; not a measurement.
{"formula": "SiBrCl", "space_group": "Cc", "property": "spin–orbit splittings at the band edges", "method": {"name": "r²SCAN with spin–orbit coupling", "program": "dft", "known_error": "In our tests on 11 semiconductors with no atom heavier than tellurium, r²SCAN's split-off energies were typically 5% under the measured ones (in Carrier and Wei, arXiv:cond-mat/0403409), while its gaps are usually too narrow, and its spin splittings have had only one test against measurement (Sakano et al., arXiv:1205.3005)."}, "notes": ["The bands, and so the gap, were made self-consistent with spin–orbit coupling, with no atom moved.", "Coordinates of k are in the reciprocal axes of the conventional cell.", "The remaining notes are on the crystal's structure and ground state.", "The gap of a halide in r²SCAN+rVV10 is typically 25 to 35% too narrow, by our tests."], "values": {"r²SCAN_gap_without_the_coupling_eV": 2.08, "r²SCAN_gap_with_the_coupling_eV": 2.08, "valence_top_at": "zone-boundary point k = (0, 1, 0)", "conduction_bottom_at": "zone-boundary point k = (0, 1, 0)", "valence_spin_splitting_meV": 0, "valence_spin_splitting_coefficient_α_eV_Å": "under 0.05", "conduction_spin_splitting_meV": 0, "conduction_spin_splitting_coefficient_α_eV_Å": "under 0.05"}, "structure": {"cell": {"a": 6.947, "b": 14.488, "c": 3.964, "beta": 105.84}, "sites": [["Si", "4a", 0, 0.0438, 0], ["Br", "4a", 0.269, 0.1327, 0.1251], ["Cl", "4a", 0.2442, 0.3778, 0.3797]], "relaxed_in": "r²SCAN+rVV10", "starting_structure": "a calculated one from the Alexandria database"}, "ground_state": {"method": "r²SCAN+rVV10", "program": "dft", "energy_above_hull_meV_per_atom": 77, "magnetic_order": "none"}, "notes_on_the_results": {"notes": ["Without the coupling, neither edge is a threefold level that lies clear of the other bands, so no split-off energy is given.", "Spins at the valence edge: the band's two branches lie within 1 meV of each other. Near the zone-boundary point k = (0, 1, 0) they have no splitting that is linear in k, or one with a coefficient under 0.05 eV Å. The fit gives about 0.038, which is too small to be resolved here.", "Spins at the conduction edge: the band's two branches lie within 1 meV of each other. Near the zone-boundary point k = (0, 1, 0) they have no splitting that is linear in k, or one with a coefficient under 0.05 eV Å. The fit gives about 0.007, which is too small to be resolved here."]}, "run_times": {"this_property": ["r²SCAN single point, 2 runs (6 atoms): 13 s (48 k-points) and 15 s (240 k-points) on 4 vCPUs (Intel Xeon).", "r²SCAN single point with band energies, 2 runs (6 atoms, 48 k-points): 7 s (bands at 5 k-points) and 30 s (bands at 119 k-points) on 4 vCPUs (Intel Xeon).", "r²SCAN+SOC single point with band energies (6 atoms, 48 k-points, with a search for the band edges over many further k-points): 16 s on 16 vCPUs (Intel Xeon).", "Together these used 8.6 vCPU-minutes."]}}